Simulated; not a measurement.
{"formula": "Y4SiSe3", "space_group": "Cmmm", "property": "band gap", "method": {"name": "HSE06, without phonons or spin–orbit coupling", "program": "dft", "known_error": "In our tests HSE06 closed several narrow gaps, of up to 0.3 eV, and an optical one of 0.75 eV. A zero can also be false where the real crystal has a lower symmetry."}, "notes": ["The calculation keeps the crystal's symmetry, so it could miss a gap that needs orbitals or charges to order, or atoms to pair."], "structure": {"cell": {"a": 8.235, "b": 11.598, "c": 4.088}, "sites": [["Y", "4g", 0.2636, 0, 0], ["Y", "4j", 0, 0.259, 0.5], ["Si", "2c", 0.5, 0, 0.5], ["Se", "2d", 0, 0, 0.5], ["Se", "4e", 0.25, 0.25, 0]], "relaxed_in": "r²SCAN", "starting_structure": "a calculated one from the Alexandria database"}, "values": {"band_gap_eV": 0.0}, "ground_state": {"method": "r²SCAN", "program": "dft", "energy_above_hull_meV_per_atom": 3, "band_gap_eV": 0.0, "magnetic_order": "none"}, "run_times": {"this_property": ["HSE06 single point with band energies (8 atoms, 105 k-points, bands at 7 k-points): 25 s on 16 vCPUs (AMD EPYC)."]}}